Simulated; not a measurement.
{"formula": "C22H28N6O8Zn", "space_group": "P-1", "property": "relaxed structure and formation energy", "method": {"name": "r²SCAN+rVV10", "program": "dft", "known_error": "On molecular and organic crystals with hydrogen in our tests, none with a Hubbard U, it put 14 formation energies 0.1 eV per atom below their measured enthalpies, and made volumes 5% too small, on average. Its competing phases and elements may have used one too. Put on one zero, their energies agreed within 0.13 meV per atom in nine of ten, but about one magnetic run in fifty ended in another state."}, "notes": ["The hull is built from a list of measured and predicted phases of these elements, in the same method. Most of those were relaxed by a learned potential and then loosely by DFT, which in a few left the potential's cell as it was.", "The formation energy leaves out zero-point energy, which matters with so much hydrogen.", "An organic compound can lie far above the hull and still keep, since its bonds change only over high barriers.", "The groups are judged by their atoms' distances, and leave out bonds to metals.", "A label such as N1 counts that element's sites, in the structure's order.", "The formation energy is relative to N₂ molecules, H₂ molecules, hcp Zn, graphite and O₂ molecules.", "Our list of phases has no other structure of this formula, so none was compared.", "The gap in r²SCAN+rVV10 is typically 20 to 30% too narrow, by our tests."], "values": {"formation_energy_eV_per_atom": -0.356, "energy_above_hull_meV_per_atom": 160, "cohesive_energy_eV_per_atom": 4.79, "band_gap_eV": 3.02, "gap_is_direct": true, "least_direct_gap_eV": 3.02, "density_g_per_cm3": 1.71, "volume_Å3_per_atom": 8.51, "magnetic_order": "none", "covalent_groups_of_non_metals_per_formula_unit": {"C8H12N6": 1, "H2O": 4, "C14H8O4": 1}, "dimensions_of_bonding": 1, "is_polar": false, "nearest_neighbours_Å": {"H–O": 0.98, "H–C": 1.08, "C–O": 1.25, "N–C": 1.32, "C–C": 1.39, "N–Zn": 2.09}, "neighbours": {"N1": "2 C at 1.33 and 1.36 Å (104° apart) and 1 Zn at 2.09 Å", "N2": "2 C at 1.33 and 1.45 Å and 1 N at 1.36 Å", "N3": "1 C at 1.32 Å and 1 N at 1.36 Å (C–N–N 103°)", "H1, H6 and H8": "1 O at 0.98 to 0.99 Å, facing 1 O at 1.76 to 1.85 Å (O–H···O 160 to 169°)", "H2, H3, H4, H5, H7, H9, H11, H12, H13 and H14": "1 C at 1.08 to 1.10 Å", "H10": "1 O at 1.00 Å, facing 1 O at 1.63 Å (O–H···O 175°)", "Zn": "2 N at 2.09 Å and 4 O (2 at 2.13 and 2 at 2.16 Å) [ZnN₂O₄ octahedron, angles 86 to 94°]", "C1": "2 H at 1.09 and 1.10 Å (108° apart) and 2 C at 1.51 and 1.53 Å (C–C–C 109°)", "C2, C5, C8 and C10": "1 H at 1.08 Å and 2 C at 1.39 to 1.40 Å (C–C–C 121°)", "C3 and C7": "3 C at 1.40 to 1.50 Å", "C4 and C11": "1 H at 1.08 Å and 2 N at 1.32 to 1.36 Å (N–C–N 109 to 113°)", "C6": "2 H at 1.09 Å (108° apart), 1 N at 1.45 Å and 1 C at 1.51 Å (N–C–C 115°)", "C9": "2 O at 1.25 and 1.28 Å (124° apart) and 1 C at 1.50 Å", "O1 and O3": "2 H at 0.98 to 1.00 Å (103 to 107° apart) and 1 Zn at 2.13 to 2.16 Å", "O2 and O4": "1 C at 1.25 to 1.28 Å"}, "lowest_mixture_of_other_formulas": [{"formula": "NH3·H2O", "space_group": "Pbca", "share_of_atoms": 0.431, "formation_energy_eV_per_atom": -0.675}, {"formula": "C", "share_of_atoms": 0.323}, {"formula": "(NH4)2CO3·H2O", "space_group": "Pnma", "share_of_atoms": 0.131, "formation_energy_eV_per_atom": -0.855, "structure_is_from": "OQMD"}, {"formula": "NH4CH2O2N", "space_group": "Ibam", "share_of_atoms": 0.085, "formation_energy_eV_per_atom": -0.731, "structure_is_from": "the Materials Project"}, {"formula": "ZnO", "space_group": "P6_3mc", "share_of_atoms": 0.031, "formation_energy_eV_per_atom": -1.665, "structure_is_from": "the Materials Project"}], "energy_above_that_mixture_meV_per_atom": 160}, "structure": {"cell": {"a": 6.164, "b": 6.92, "c": 13.536, "alpha": 89.47, "beta": 81.11, "gamma": 75.9}, "sites": [["N", "2i", 0.1626, 0.9905, 0.8522], ["N", "2i", 0.2308, 0.9446, 0.6912], ["N", "2i", 0.4364, 0.8893, 0.7214], ["H", "2i", 0.0088, 0.3386, 0.075], ["H", "2i", 0.0797, 0.4385, 0.202], ["H", "2i", 0.0666, 0.8349, 0.4183], ["H", "2i", 0.1098, 0.9404, 0.2349], ["H", "2i", 0.1356, 0.068, 0.407], ["H", "2i", 0.2136, 0.2999, 0.9904], ["H", "2i", 0.2552, 0.3901, 0.3499], ["H", "2i", 0.307, 0.6556, -0.0153], ["H", "2i", 0.268, 0.7585, 0.5688], ["H", "2i", 0.3382, 0.734, 0.0904], ["H", "2i", 0.3468, 0.986, 0.5444], ["H", "2i", 0.3852, 0.3421, 0.4703], ["H", "2i", 0.4376, 0.7023, 0.3768], ["H", "2i", 0.5143, 0.8892, 0.868], ["Zn", "1a", 0, 0, 0], ["C", "2i", 0.0097, 0.9914, 0.4432], ["C", "2i", 0.0253, 0.5167, 0.7263], ["C", "2i", 0.0519, 0.4841, 0.546], ["C", "2i", 0.0684, 0.0048, 0.7694], ["C", "2i", 0.0753, 0.4578, 0.3591], ["C", "2i", 0.2192, 0.9184, 0.5861], ["C", "2i", 0.257, 0.4324, 0.7208], ["C", "2i", 0.2828, 0.3924, 0.5418], ["C", "2i", 0.3699, 0.4088, 0.8124], ["C", "2i", 0.3834, 0.3675, 0.6273], ["C", "2i", 0.3877, 0.9192, 0.8191], ["O", "2i", 0.143, 0.234, 0.0465], ["O", "2i", 0.2498, 0.4815, 0.8951], ["O", "2i", 0.2893, 0.7765, 0.0249], ["O", "2i", 0.4253, 0.6815, 0.1974]], "relaxed_in": "r²SCAN+rVV10", "before_relaxation": {"source": "a measured one from the Crystallography Open Database", "space_group": "P-1", "cell": {"a": 6.434, "b": 7.149, "c": 13.539, "alpha": 89.25, "beta": 81.35, "gamma": 72.62}, "sites": [["N", "2i", 0.1584, 0.9814, 0.8518], ["N", "2i", 0.227, 0.9434, 0.6911], ["N", "2i", 0.4269, 0.8844, 0.7215], ["H", "2i", 0.0383, 0.3192, 0.0681], ["H", "2i", 0.0629, 0.4552, 0.2128], ["H", "2i", 0.0653, 0.8527, 0.4224], ["H", "2i", 0.0802, 0.9527, 0.2337], ["H", "2i", 0.1059, 0.0584, 0.4103], ["H", "2i", 0.2103, 0.2541, 0.9915], ["H", "2i", 0.2243, 0.412, 0.3534], ["H", "2i", 0.2716, 0.6567, 0.0065], ["H", "2i", 0.2718, 0.7875, 0.565], ["H", "2i", 0.2907, 0.7615, 0.0886], ["H", "2i", 0.3165, 0.9899, 0.5481], ["H", "2i", 0.3642, 0.3634, 0.4813], ["H", "2i", 0.4755, 0.6825, 0.3773], ["H", "2i", 0.482, 0.8819, 0.8605], ["Zn", "1a", 0, 0, 0], ["C", "2i", 0.007, 0.99, 0.4435], ["C", "2i", 0.0253, 0.5085, 0.7254], ["C", "2i", 0.0511, 0.4851, 0.5461], ["C", "2i", 0.0699, 0.0006, 0.7692], ["C", "2i", 0.0721, 0.4649, 0.3594], ["C", "2i", 0.2178, 0.9253, 0.5852], ["C", "2i", 0.2498, 0.4297, 0.7216], ["C", "2i", 0.2759, 0.4019, 0.5429], ["C", "2i", 0.3598, 0.4027, 0.8137], ["C", "2i", 0.3728, 0.3745, 0.6282], ["C", "2i", 0.3764, 0.9102, 0.8181], ["O", "2i", 0.1429, 0.2192, 0.044], ["O", "2i", 0.2407, 0.4754, 0.8959], ["O", "2i", 0.2776, 0.7666, 0.027], ["O", "2i", 0.4417, 0.6896, 0.1957]]}}, "measured": ["Measured at an unlisted temperature: a = 6.434 Å, b = 7.149 Å, c = 13.539 Å, α = 89.25°, β = 81.35° and γ = 72.62° (Jiao, Acta Crystallographica E, 2010; COD 2227967). The relaxed volume is 5.8% smaller. In the measured cell, the relaxed fractional coordinates put every atom but H within 0.14 Å of its measured place, and every H within 0.35 Å. A measured place of H is often rough, above all where it was found with X-rays, which hardly see H and put it too near the atom that it is bonded to."], "notes_on_the_results": {"notes": ["DFT reaches this structure both by itself and after a learned potential has taken the relaxation's first steps. No distortion of lower symmetry was looked for, except any that an order of spins or orbitals brings, so the crystal may be unstable against one.", "Its volume ends 6% smaller than in the measured structure from which it began. The calculation leaves out thermal and zero-point expansion.", "The strongest bonds, judged by their lengths, form chains and separate C₁₄H₈O₄ groups, and the shortest contact between those is H–O at 1.63 Å. Between atoms other than H it is O–O at 2.63 Å.", "No moments survive from a start with parallel spins.", "The band gap is direct, at the zone-boundary point k = (0.5, 0, 0.5). The conduction bands are as low at the zone-boundary point k = (0.5, 0, 0), to within 0.01 eV. Here k is in the reciprocal axes of the conventional cell."]}, "run_times": {"relaxation_and_ground_state": ["The learned potential PET-MAD, first guess at the structure, which DFT may not use (65 atoms): 57 s on 4 vCPUs (AMD EPYC).", "r²SCAN+rVV10 single point, 2 runs (65 atoms, spin-polarised): 17 s (24 k-points) and 19 s (18 k-points) on 16 vCPUs (AMD EPYC).", "r²SCAN+rVV10 relaxation, 4 runs (65 atoms): from 13 s (24 k-points, 2 steps) to 40 s (18 k-points, 14 steps) on 16 vCPUs (AMD EPYC), summing to 1.8 min.", "r²SCAN+rVV10 single point with band energies, 3 runs (65 atoms, 24 k-points): from 10 s (bands at 15 k-points) to 40 s (bands at 111 k-points) on 16 vCPUs (AMD EPYC), summing to 72 s.", "Together these used 61 vCPU-minutes."]}}